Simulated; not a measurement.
{"formula": "SrLaAsSe", "space_group": "R3m", "property": "point defect", "of": {"defect": "Mn on La's site"}, "method": {"name": "r²SCAN+rVV10 supercell at one k-point, searched from several starting structures in PBEsol, corrected for its size, and set against HSE06's band edges", "program": "VASP 6.6.1, with our DFT code for the band edges and the permittivity, and pydefect 0.10.1 for the correction", "known_error": "Twenty-nine levels of Ti to Cu, nearly all in tetrahedral semiconductors, were 0.2 eV from measured ones on average, but both in gaps of over 3.5 eV were 0.8 too high; formation energies were 0.5 eV off for Schottky and Frenkel pairs, nearly all in halides, and a like calculation of neutral oxygen vacancies was 0.8 eV off."}, "notes": ["Charges from +5 to −2 were calculated, in a supercell of 48 atoms whose images lie 11.7 Å apart. There, at one mean-value k-point, away from Γ, VASP relaxed 47 defect structures with PBEsol, and then, with r²SCAN+rVV10, the best at each charge that the defect held. A relaxation stops, often at its first step in the second functional, once it is predicted to gain under 4 meV more in the first or 8 meV in the second, and that gain is counted. One that runs out of steps may have up to 50 meV left. The size correction (after Kumagai and Oba) uses a static permittivity of 14.8 to 19.6 by axis.", "Where Mn has a partly filled d or f shell, its levels are less sure, since r²SCAN misplaces such a shell. Much of the conduction-band bottom lies on La, whose 4f levels r²SCAN+rVV10 misplaces, so the defect's levels are less sure than usual.", "Only the nearest neighbours are listed, so longer bonds may be left out.", "The remaining notes are on the crystal's structure and ground state.", "The gap in r²SCAN+rVV10 is typically 20 to 30% too narrow, by our tests."], "caution": "Some of these results are doubtful; see the notes after them.", "structure": {"cell": {"a": 4.402, "c": 21.583}, "sites": [["Sr", "3a", 0, 0, 0], ["La", "3a", 0, 0, 0.4933], ["As", "3a", 0, 0, 0.753], ["Se", "3a", 0, 0, 0.2456]], "relaxed_in": "r²SCAN+rVV10", "starting_structure": "a calculated one from the Alexandria database"}, "values": {"host_band_gap_eV": 1.36, "stable_charges": null, "transition_levels": [{"charges": "+3/+2", "above_valence_band_eV": null, "below_conduction_band_eV": null}], "formation_energy_with_fermi_level_at_valence_band_top_eV": {"+3": 0.93, "+2": null}, "formation_energy_with_fermi_level_in_mid_gap_eV": null, "growth_for_these_energies": {"favours_the_defect": "most", "chemical_potentials_from_elements_at_0_K_eV": {"Mn": -0.83, "La": -3.58}, "in_equilibrium_with": ["the phases into which the crystal would decompose, in its place", "solid LaAs from the Materials Project", "solid MnAs from the Materials Project"]}, "unpaired_electrons": {"+3": 5}}, "ground_state": {"method": "r²SCAN+rVV10", "program": "our DFT code", "energy_above_hull_meV_per_atom": 65, "magnetic_order": "none"}, "notes_on_the_results": {"notes": ["Aligned by the mean electrostatic potential, HSE06's valence-band top lies 0.18 eV below r²SCAN+rVV10's, and its conduction-band bottom 0.08 eV above r²SCAN+rVV10's, whose gap is 1.10 eV with the supercell's settings. Unless it is said below, a deep level stays put while those edges move, so its depth changes by that edge's shift.", "The level (+3/+2) isn't given: a further electron may well be held like the one before it, but this method can't show how deeply. Whatever that state's energy, the charges +3 and +1 cross 0.34 eV above the valence-band top and 1.03 eV below the conduction-band bottom.", "At a charge of +3, with five unpaired electrons and 97% of the atoms' spin on one Mn, it has 1 As at 2.48 Å and 3 Se at 2.58 to 2.72 Å, where La had 3 As at 3.00 Å and 3 Se at 3.14 Å (of which 2 As are now 3.44 to 3.59 Å away), and lies 1.0 Å off the site, and one As atom has moved 2.3 Å towards the defect's site, and two As have formed a bond of 2.49 Å. At a charge of 0, with four unpaired electrons and 92% of the atoms' spin on one Mn, it has 3 As at 2.52 to 2.56 Å, where La had 3 As at 3.00 Å and 3 Se at 3.14 Å (of which 3 Se are now 3.64 to 3.78 Å away), and lies 0.8 Å off the site. At a charge of −1, with five unpaired electrons and 97% of the atoms' spin on one Mn, it has 3 As at 2.58 Å, where La had 3 As at 3.00 Å and 3 Se at 3.14 Å (of which 3 Se are now 3.82 Å away), and lies 0.9 Å off the site.", "These energies put the crystal 65 meV per atom above its competing phases of other formulas, so it is taken as level with them, which narrows the chemical potentials' range or fixes them.", "The following capture's numbers are only for information, and aren't settled, since the energy of one of its two charges isn't. At a charge of 0 the defect can capture an electron from the conduction-band bottom, which frees 0.91 eV. The atoms then move, by 2.3 amu^½ Å in mass-weighted distance, and give 0.30 eV to phonons, so the emission peaks at 0.62 eV. Of that relaxation, 0.13 eV is the correction for the cell's size, mostly for the ions' polarisation beyond it. The motion and its forces are only those within the cell. By the forces that set off that motion, the phonons' mean energy is 20 meV, and so the Huang–Rhys factor is 15. That makes the band 0.18 eV wide at half its height in the cold, and 0.30 eV at 300 K. The two states' parabolas cross 0.32 eV up, which is the classical barrier to capture without light. Any error in HSE06's gap passes into these energies.", "These further numbers aren't settled. By r²SCAN+rVV10's own states, at +5, +4, +3, +2, +1, 0, −1 and −2, (+3/0) lies 0.29 eV above the valence-band top, and (+3/+2) lies 1.54 eV inside the conduction band.", "Whether a charge more negative than +2 is stable isn't known, since that turns on an energy that this method can't give.", "These numbers aren't settled, and are only for information. The charges that came out stable are +3, 0 and −1. With the Fermi level at the valence-band top, the formation energy came out at 2.15 eV or less at a charge of +2, 1.60 eV at +1, 1.81 eV at 0, 2.26 eV at −1 and 7.70 eV at −2. A bound isn't a run's energy, but that of the next charge with a weakly bound carrier added. Counted from the valence-band top, the runs put the level (+3/0) at 0.29 eV and the level (0/−1) at 0.45 eV. In mid-gap the formation energy came out at 1.58 eV.", "With the Fermi level at the valence-band top, the formation energy is 2.93 eV at a charge of +5 and 2.44 eV at +4. By these runs those charges are never stable, and in a larger cell the defect may not keep them.", "Elemental Mn is taken as antiferromagnetic, body-centred cubic δ-Mn. That came out below α-Mn, the real form at room temperature, in the collinear magnetic orders that we calculated. No growth is in equilibrium with so unstable a crystal. Its own atoms' chemical potentials are on average 0.07 eV higher than those that are used, and one element's may be many times that, which would shift the formation energies, but not the levels."]}, "run_times": {"this_property": ["Our DFT code, r²SCAN single point, 2 runs (4 atoms): 5 s (108 k-points) and 9 s (338 k-points) on 4 vCPUs (AMD EPYC).", "Our DFT code, r²SCAN single point with band energies, 3 runs (4 atoms): from 5 s (108 k-points, bands at 8 k-points) to 11 s (108 k-points, bands at 69 k-points) on 4 vCPUs (AMD EPYC), summing to 24 s.", "Our DFT code, HSE06 single point (4 atoms, 108 k-points): 16 s on 16 vCPUs (AMD EPYC).", "Our DFT code, r²SCAN DFPT Γ-point phonons, permittivity and Born charges with their ground state (4 atoms, 196 k-points, further k-points of its own for the field's response): 23 s on 16 vCPUs (AMD EPYC).", "pydefect, finite-size charge corrections, 51 runs: 1 to 4 s each on 4 vCPUs, summing to 2.0 min.", "Its runs, timed or not, include those on the perfect crystal, and any on an element, but not those behind its hull of competing phases."]}}